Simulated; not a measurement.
{"formula": "CaRhAs2", "space_group": "Pnma", "property": "Bader charges", "method": {"name": "r²SCAN, with Bader's analysis of the density", "program": "our DFT code", "known_error": "In our tests on over 100 crystals, our DFT code's and VASP's mean charges of an element differed by 0.01 e in the median, and by about 0.3 e at most, in perchlorates, where our DFT code's match a calculation with all the electrons."}, "notes": ["Sites are numbered by element in the order of the structure's list, and are given only where an element's atoms differ by 0.05 e or more.", "A Bader charge is not an oxidation state: in a salt it's usually smaller, and in an alloy it also counts how the atoms share the space.", "Our own script averages the atoms' charges, and gives any maximum of the density on a bond between two like atoms of a non-metal or metalloid to those atoms.", "Electrons between the atoms, as in an electride, count as an atom's unless the density has a maximum there."], "values": {"mean_charges_e": {"Ca": 1.41, "Rh": -0.33, "As": -0.54}, "charges_of_unlike_sites_e": {"As1": -0.65, "As2": -0.43}, "mean_basin_volumes_Å3": {"Ca": 13.6, "Rh": 17.8, "As": 24.8}}, "structure": {"cell": {"a": 20.088, "b": 3.965, "c": 4.071}, "sites": [["Ca", "4c", 0.115, 0.25, 0.2111], ["Rh", "4c", 0.2509, 0.25, 0.7145], ["As", "4c", 0.0039, 0.25, 0.6966], ["As", "4c", 0.3202, 0.25, 0.214]], "relaxed_in": "r²SCAN", "starting_structure": "a calculated one from the Alexandria database"}, "ground_state": {"method": "r²SCAN", "program": "our DFT code", "energy_above_hull_meV_per_atom": 52, "magnetic_order": "none"}, "run_times": {"this_property": ["Our DFT code, r²SCAN single point with Bader charges (16 atoms, 280 k-points): 36 s on 16 vCPUs (Intel Xeon)."]}}